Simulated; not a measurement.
{"formula": "Ca12MgZn6", "space_group": "Im-3", "property": "Bader charges", "method": {"name": "r²SCAN, with Bader's analysis of the density", "program": "our DFT code", "known_error": "In our tests on over 100 crystals, our DFT code's and VASP's mean charges of an element differed by 0.01 e in the median, and by about 0.3 e at most, in perchlorates, where our DFT code's match a calculation with all the electrons."}, "notes": ["A Bader charge is not an oxidation state: in a salt it's usually smaller, and in an alloy it also counts how the atoms share the space.", "Our own script averages the atoms' charges, and gives any maximum of the density on a bond between two like atoms of a non-metal or metalloid to those atoms.", "Electrons between the atoms, as in an electride, count as an atom's unless the density has a maximum there."], "structure": {"cell": {"a": 10.601}, "sites": [["Ca", "24g", 0, 0.1856, 0.2961], ["Mg", "2a", 0, 0, 0], ["Zn", "12e", 0.1185, 0, 0.5]], "relaxed_in": "r²SCAN", "starting_structure": "a calculated one from the Alexandria database"}, "values": {"mean_charges_e": {"Ca": 1.19, "Mg": -3.24, "Zn": -1.85}, "mean_basin_volumes_Å3": {"Ca": 19.9, "Mg": 85.4, "Zn": 45.3}}, "ground_state": {"method": "r²SCAN", "program": "our DFT code", "energy_above_hull_meV_per_atom": 25, "magnetic_order": "none"}, "run_times": {"this_property": ["Our DFT code, r²SCAN single point with Bader charges (19 atoms, 6×6×6 k-mesh): 16 s on 16 vCPUs (AMD EPYC)."]}}